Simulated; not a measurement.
{"formula": "Ca2CoSbO6", "space_group": "P2_1/c", "property": "Mössbauer parameters", "of": {"nucleus": "121Sb"}, "method": {"name": "r²SCAN", "program": "dft", "known_error": "In our tests its isomer shifts missed 16 measured ones by 0.5 mm/s on average, and its quadrupole couplings missed 83 measured ones of various elements, three of them Sb's, by 10% in the median."}, "notes": ["The parameters are for atoms at rest. Velocities are for the γ ray of 37.13 keV. They are calculated without the U, on the structure and in the magnetic order that r²SCAN+U gave. The coupling is eQVzz, for the ground level's tabulated quadrupole moment Q of −543 mb (Stone, IAEA, INDC(NDS)-0833, 2021).", "The hyperfine field rests on the calculated magnetic order, leaves out its orbital and dipolar parts, and isn't given as a value. At Sb in Pd₂MnSb it was 15% too large (Phys. Rev. C 13, OSTI 7362589).", "The isomer shift is against InSb, from the density at the nucleus by a straight line that is fitted to the measured shifts of 16 sites. In our tests that line put InSb itself at +0.47 mm/s, and not at zero. How well it ranks similar crystals hasn't been tested.", "Spin–orbit coupling is left out, which can move the gradients at and beside Sb. In our tests it moved some heavy elements' by next to nothing, and Bi's in Bi₂Se₃ by over half.", "The gradients are those of the magnetic state, whose order, uneven filling of the orbitals or slight distortion can give a site a gradient or an asymmetry that the structure's symmetry forbids.", "A range runs over a site's atoms, which the magnetic state makes differ.", "The remaining notes are on the crystal's structure and ground state.", "In our tests on oxides, the gap in r²SCAN with a U missed measured ones by 0.5 eV on average, and was about as often too wide as too narrow.", "r²SCAN+U can choose the wrong magnetic order, or give one to a crystal that really has none."], "caution": "The crystal's structure or ground state is in some doubt; see the notes after the results.", "structure": {"cell": {"a": 5.37, "b": 5.547, "c": 9.397, "beta": 124.2}, "sites": [["Ca", "4e", 0.235, 0.0523, 0.749], ["Co", "2a", 0, 0, 0], ["Sb", "2d", 0.5, 0, 0.5], ["O", "4e", 0.1583, 0.2009, 0.4518], ["O", "4e", 0.2465, 0.7035, 0.4534], ["O", "4e", 0.3462, 0.0274, 0.2544]], "relaxed_in": "r²SCAN+U (U = 2.3 eV on Co)", "starting_structure": "a calculated one from the Alexandria database"}, "values": {"sites": {"Sb": {"isomer_shift_mm_per_s": 7.92, "quadrupole_coupling_mm_per_s": {"from": -3.56, "to": -3.44}, "Vzz_1e21_V_per_m2": {"from": 7.84, "to": 8.13}, "asymmetry": 0.3, "Vzz_axis": "towards a neighbouring O", "contact_hyperfine_field_T": null}}}, "ground_state": {"method": "r²SCAN+U", "program": "dft", "energy_above_hull_meV_per_atom": 39, "magnetic_order": "antiferromagnetic", "kind_of_order_is_decided_in_this_method": false}, "notes_on_the_results": {"notes": ["At Sb the calculation gives a contact hyperfine field of size 5.0 to 13.9 T.", "By Löwdin's projections, Sb's valence shell holds 0.96 s and 1.81 p electrons, of which the p orbital along the axis of Vzz holds 0.60 electrons, and the two across it 0.60 each on average. These counts move charge from anions to cations, so they compare only between sites with like neighbours, and to about 0.03 electron. In our tests an imbalance of under 0.2 electron followed the gradient poorly. In a few test crystals an s electron was worth about −19 mm/s of shift, and a p electron +1.", "The remaining notes are on the crystal's structure and ground state.", "The electrons with a U may settle in several states, and this is the lowest that a search found in this cell."]}, "run_times": {"this_property": ["r²SCAN single point, 3 runs (40 atoms, spin-polarised): from 63 s (24 k-points) to 4.7 min (96 k-points) on 16 vCPUs (AMD EPYC), summing to 10 min.", "r²SCAN single point with electric field gradients (40 atoms, 96 k-points, spin-polarised): 4.5 min on 16 vCPUs (AMD EPYC).", "Together these used 3.9 vCPU-hours."]}}